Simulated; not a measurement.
{"formula": "Sr2ScNbO6", "space_group": "P2_1/c", "property": "effective masses", "method": {"name": "r²SCAN without spin–orbit coupling or phonons, as the bare bands' conductivity masses, averaged over each edge's carriers at 300 K", "program": "The DFT code and BoltzTraP2 26.3.1", "known_error": "We have no test on bands as narrow as its holes', whose masses depend strongly on the functional, and whose real carriers often hop as small polarons, while in our tests the electrons' masses of 12 semiconductors were 8% off HSE06's."}, "notes": ["A carrier's mass is the harmonic mean over directions.", "The distance to the next band is the least at one k-point, among the states within 0.1 eV of the edge.", "Coordinates of k are in the reciprocal axes of the conventional cell.", "The remaining notes are on the crystal's structure and ground state.", "In a wide-gap oxide of Ti, V, Nb, Ta, Mo or W, the gap in r²SCAN is typically 0 to 15% below the measured edge of absorption, by our tests."], "values": {"electron_mass_mₑ": 0.95, "electron_masses_by_direction_mₑ": {"normal to the ab plane": 0.88, "along b": 0.95, "along a": 1.0}, "electron_density_of_states_mass_mₑ": 1.4, "effective_density_of_conduction_states_at_300_K_per_cm3": 4e+19, "conduction_bottom_at": "Γ", "distance_to_the_next_conduction_band_eV": 0.0, "hole_mass_mₑ": 3.7, "hole_masses_by_direction_mₑ": {"at 7° from a": 3.4, "at 7° from the normal to the ab plane": 3.7, "along b": 4.0}, "hole_density_of_states_mass_mₑ": 10, "effective_density_of_valence_states_at_300_K_per_cm3": 7.9e+20, "valence_top_at": "zone-boundary point k = (0.5, 0.5, −0.5)", "distance_to_the_next_valence_band_eV": 0.0}, "structure": {"cell": {"a": 5.702, "b": 5.706, "c": 9.861, "beta": 125.27}, "sites": [["Sr", "4e", 0.2541, 0.0212, 0.7499], ["Sc", "2a", 0, 0, 0], ["Nb", "2d", 0.5, 0, 0.5], ["O", "4e", 0.1962, 0.0102, 0.2567], ["O", "4e", 0.2613, 0.7166, 0.0313], ["O", "4e", 0.3163, 0.229, 0.032]], "relaxed_in": "r²SCAN", "starting_structure": "a calculated one from the Materials Project"}, "ground_state": {"method": "r²SCAN", "program": "dft", "energy_above_hull_meV_per_atom": 0, "magnetic_order": "none"}, "notes_on_the_results": {"notes": ["Two bands meet at the valence top, to within 5 meV."]}, "run_times": {"this_property": ["r²SCAN single point with band energies, 6 runs (20 atoms, 36 k-points): from 10 s (bands at 63 k-points) to 20 s (bands at 320 k-points) on 16 vCPUs (AMD EPYC), summing to 92 s.", "r²SCAN single point with band energies (20 atoms, 36 k-points, bands at 1 k-point): 8 s on 4 vCPUs (AMD EPYC).", "BoltzTraP2, band interpolation and Boltzmann transport (20 atoms, 14 bands, 646 irreducible k-points): 30 s on 4 vCPUs (Intel Xeon).", "Together these used 27 vCPU-minutes."]}}